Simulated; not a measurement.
{"material": "amorphous Al₅₅Hf₃₅Si₁₀ oxide", "nominal_atomic_percent": {"Al": 20.18, "Hf": 12.84, "O": 63.3, "Si": 3.67}, "how_its_cells_were_made": "The learned potential PET-MAD-S 1.6 cooled 6 melts of about 100 atoms (starting temperature 4100 to 4400 K) at 91 to 97 K/ps, with its pressure corrected to DFT's, to 45% of their starting temperature, and then to 300 K in a few ps. VASP, in r²SCAN+rVV10 without spin, then relaxed each glass's atoms and volume at 0 K. Springs kept the hot anions from pairing. So fast a quench leaves more disorder than a real glass has, and the composition may really crystallise or unmix.", "cell": "Number 2 of 6. One cell's values scatter about the glass's.", "atoms_in_the_cell": {"Al": 20, "Hf": 13, "O": 62, "Si": 3}, "structure": {"method": "A learned potential's quench, last relaxed in r²SCAN+rVV10 by our DFT code.", "cubic_cell_side_angstrom": 10.398, "positions_angstrom": {"Al": [[7.67, 4.7, 2.06], [1.55, 5.02, 0.88], [3.61, 6.52, 9.83], [9.07, 1.76, 2.0], [8.41, 3.29, 4.74], [6.25, 0.83, 0.59], [5.61, 6.5, 1.93], [7.3, 8.22, 7.0], [0.93, 1.91, 4.19], [2.22, 6.04, 6.92], [6.2, 1.85, 3.8], [1.54, 1.79, 0.27], [8.48, 6.18, 4.78], [3.33, 7.65, 4.18], [7.86, 7.97, 2.08], [3.64, 2.01, 4.44], [10.12, 4.79, 7.28], [10.26, 8.12, 4.31], [2.1, 9.88, 5.66], [9.64, 0.55, 6.23]], "Hf": [[2.05, 2.53, 7.35], [8.92, 10.33, 9.9], [7.08, 5.34, 7.23], [7.29, 1.48, 7.7], [6.25, 8.49, 9.57], [4.83, 10.17, 6.5], [9.46, 3.52, 9.76], [1.78, 10.02, 2.41], [4.29, 3.41, 1.31], [5.14, 4.79, 4.69], [1.18, 4.84, 4.32], [10.04, 8.25, 7.57], [2.56, 9.77, 8.9]], "O": [[0.62, 8.47, 1.76], [1.86, 1.31, 8.97], [6.13, 8.27, 2.56], [0.52, 6.45, 7.52], [6.51, 3.47, 7.91], [0.95, 3.56, 0.17], [3.3, 5.08, 0.45], [10.2, 1.33, 0.46], [5.72, 0.58, 2.5], [8.21, 8.5, 8.53], [2.47, 0.64, 4.14], [6.53, 3.34, 4.95], [3.72, 8.83, 5.47], [2.98, 0.58, 6.87], [8.74, 5.02, 8.6], [7.92, 0.74, 1.14], [4.48, 6.42, 3.39], [5.08, 0.93, 4.86], [5.85, 4.69, 2.05], [3.3, 6.34, 8.18], [3.59, 3.31, 8.36], [0.15, 0.92, 2.93], [3.66, 8.99, 2.73], [1.53, 9.01, 7.25], [2.24, 3.1, 4.12], [2.5, 7.92, 10.21], [8.51, 7.15, 6.4], [8.75, 4.63, 6.09], [1.55, 8.67, 4.21], [7.47, 6.37, 1.56], [8.69, 3.51, 1.27], [6.81, 9.82, 6.59], [10.19, 3.27, 4.33], [1.45, 4.45, 6.46], [3.88, 3.02, 5.92], [4.47, 9.3, 8.47], [0.82, 1.19, 5.85], [6.24, 7.14, 7.92], [5.3, 1.57, 7.43], [8.42, 1.8, 6.02], [0.19, 3.22, 8.06], [5.5, 2.35, 0.3], [2.19, 10.36, 0.53], [5.16, 7.02, 0.22], [8.67, 7.85, 3.6], [0.21, 8.83, 9.58], [9.83, 9.26, 5.66], [1.61, 5.39, 2.55], [6.66, 6.05, 5.22], [9.41, 0.15, 7.89], [7.93, 2.06, 3.39], [2.7, 6.24, 5.19], [8.34, 2.03, 9.26], [10.32, 6.41, 4.74], [5.2, 9.7, 0.58], [0.52, 6.27, 0.19], [5.08, 4.87, 6.72], [7.93, 8.72, 0.52], [6.83, 0.12, 9.31], [8.32, 4.84, 3.63], [4.71, 2.93, 3.31], [2.73, 2.24, 1.5]], "Si": [[0.92, 7.82, 0.3], [4.87, 3.24, 7.33], [5.12, 9.49, 2.2]]}}, "density": {"method": "The volume that VASP's r²SCAN+rVV10 gave after the learned potential's quench.", "known_error": "It was 4% from the measured density (root mean square) in 45 oxide glasses and dense films.", "g_per_cm3": 5.81}, "thermal_conductivity": {"method": "Calculated by the harmonic theory of Allen and Feldman, in r²SCAN+rVV10 without spin, by our plane-wave PAW DFT code. That relaxed the cell's atoms again at its volume, to 0.003 eV/Å, and found its force constants by perturbation theory, at 500 eV and Γ. They were interpolated to 4×4×4 wavevectors, with the long-ranged forces of the Born charges. A mode's diffusivity sums its couplings to the others by the heat flux, and we gave that sum's delta function a Gaussian's standard deviation of 1.4 meV, which is four spacings of the lower half of the modes. The modes have Bose–Einstein statistics, and the structure is frozen at every temperature. Anharmonicity, the long free paths of sound waves, any electrons' heat and a film's interfaces are left out.", "known_error": "It usually reads low, and it failed its check on films. For about 55 bulk oxide glasses at room temperature, it gave a median 0.8 of the measured value, and 0.65 to 1.1 for eight in ten. About a quarter of those were measured as diffusivities, which we multiplied by our own heat capacities. For 19 oxide and nitride films the median was 0.8 too, but that range was 0.5 to 1.6, and it predicted the changes between one laboratory's films no better than assuming none. In–Zn and In–Ga–Zn oxides read 0.45 to 0.75, and no oxide of Hf or Zr could be checked. Other temperatures are nearly unchecked, and the cold values can be much lower still, as Si₃N₄'s was at 100 K.", "at_300_k_w_per_m_k": 0.863, "along_x_y_and_z_at_300_k_w_per_m_k": [0.944, 0.874, 0.771], "by_temperature_w_per_m_k": {"100 K": 0.347, "150 K": 0.526, "200 K": 0.67, "250 K": 0.781, "300 K": 0.863, "400 K": 0.97, "500 K": 1.03, "600 K": 1.07}}, "dielectric_response": {"method": "Perturbation theory in r²SCAN+rVV10 by our DFT code, on a shifted 2×2×2 mesh, with the ions' part from the harmonic modes at Γ. One soft mode can dominate that part in a cell.", "known_error": "These weren't themselves checked against measurements. In 356 oxide cells both constants were a median 2% above those of a method in VASP, whose static constant erred by about 25% against measured oxides. That one was 1.6 to 1.8 times too high for five of nine films with much La or Zr, and only 0.4 to 0.6 of the four highest measured constants, those of Nb₂O₅, SrTa₂O₆, LaLuO₃ and a bismuth borate.", "electronic_dielectric_constant": 3.4, "static_dielectric_constant": 11.5, "mean_born_charges_e": {"Al": 2.89, "Hf": 4.65, "O": -2.07, "Si": 3.32}}, "run_times": ["r²SCAN+rVV10 relaxation, perturbation theory with a field and Allen–Feldman sums in our DFT code (98 atoms): 516 s on 16 vCPUs (AMD EPYC)."]}